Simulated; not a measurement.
{"formula": "Ca5AsN5", "space_group": "Pbcm", "property": "refractive index and optical absorption", "method": {"name": "r²SCAN by independent particles, moved to HSE06's gap, without excitons, local fields, phonons or spin–orbit coupling", "program": "dft", "known_error": "In our tests on 54 crystals with direct gaps over 1.2 eV, it missed the refractive index measured below the gap by 3% on average, while Abbe numbers were about a quarter too high, and absorption near the edge was often only half the measured."}, "notes": ["The onsets share the error of HSE06's gap. In our tests on 150 semiconductors to which it gave 1 to 4 eV, HSE06 missed the measured gap by 0.3 eV on average, and was up to about 1 eV too narrow in ionic ones.", "The remaining notes are on the crystal's structure and ground state.", "The gap in r²SCAN is typically 20 to 30% too narrow, by our tests."], "structure": {"cell": {"a": 5.985, "b": 16.571, "c": 6.775}, "sites": [["Ca", "4c", 0.0429, 0.25, 0], ["Ca", "4d", 0.1864, 0.0798, 0.25], ["Ca", "4d", 0.4913, 0.7344, 0.25], ["Ca", "8e", 0.2916, 0.5751, 0.0086], ["As", "4d", 0.2927, 0.4072, 0.25], ["N", "4d", 0.0105, 0.4458, 0.25], ["N", "4d", 0.1352, 0.6744, 0.25], ["N", "4d", 0.4877, 0.4917, 0.25], ["N", "8e", 0.3603, 0.1554, 0.5333]], "relaxed_in": "r²SCAN", "starting_structure": "a guess, made by putting other elements into another crystal's structure, and relaxing or resizing it with learned potentials"}, "values": {"refractive_index_at_long_wavelengths": 2.25, "electronic_permittivity": 5.08, "refractive_index_at_589_nm": 2.37, "refractive_index_at_589_nm_by_polarisation": {"along a": 2.36, "along b": 2.41, "along c": 2.35}, "birefringence_at_long_wavelengths": 0.04, "birefringence_at_589_nm": 0.058, "abbe_number": 13, "onset_of_direct_absorption_at_1_per_μm_eV": 3.09, "onset_above_band_gap_eV": 0.22, "onset_of_direct_absorption_at_10_per_μm_eV": 3.64, "direct_absorption_at_589_nm_per_μm": 0, "efficiency_of_an_ideal_solar_cell_0.5_μm_thick_by_direct_absorption_percent": 4.0}, "ground_state": {"method": "r²SCAN", "program": "dft", "energy_above_hull_meV_per_atom": 0, "magnetic_order": "none"}, "notes_on_the_results": {"notes": ["Every transition is moved up by 0.61 eV, which makes the least direct gap 2.88 eV, as in HSE06. That is also its band gap.", "The transition across r²SCAN's least direct gap, at Γ, is weak: its Kane energy 2|p|²/m is 0.54 eV, as a mean over polarisations (0.00 along a, 0.24 along b and 1.4 along c). That is summed over the 2 transitions within about 0.03 eV of the lowest. The first transition at that point whose mean Kane energy is 1 eV or more lies 0.34 eV higher.", "Some polarisation reaches 1 per μm at 2.95 eV, and at 3.20 eV all of them do, a spread of 0.25 eV. By axis, it is first reached at 3.20 eV along a, 3.18 eV along b and 2.95 eV along c.", "Up to 10 eV, the mean ε₂, smoothed by 0.1 eV, has peaks of 5.3 at 5.8 eV and 6.4 at 9.1 eV.", "Sunlight (AM1.5G) offers 2.6 mA/cm² above the band gap of 2.88 eV, of which a film 500 nm thick on a mirror, with no reflection at its front, absorbs 1.7. With only the radiative loss of a perfect absorber with that gap, a film's efficiency would be 4.0%."]}, "run_times": {"this_property": ["HSE06 single point with band energies (44 atoms, 18 k-points, bands at 7 k-points): 48 s on 32 vCPUs (AMD EPYC).", "r²SCAN single point with independent-particle optics (44 atoms, 24 k-points, 419 bands, k·p interpolation between the k-points): 5.5 min on 4 vCPUs (AMD EPYC).", "r²SCAN single point with independent-particle optics (44 atoms, 24 k-points, 1 k-point for the optics, 164 empty bands): 39 s on 16 vCPUs (AMD EPYC).", "Together these used 58 vCPU-minutes."]}}